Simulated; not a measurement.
{"formula": "Sr2HfSe4", "space_group": "Pbam", "property": "Bader charges", "method": {"name": "r²SCAN+rVV10, with Bader's analysis of the density", "program": "our DFT code", "known_error": "In our tests on over 100 crystals, our DFT code's and VASP's mean charges of an element differed by 0.01 e in the median, and by about 0.3 e at most, in perchlorates, where our DFT code's match a calculation with all the electrons."}, "notes": ["Sites are numbered by element in the order of the structure's list, and are given only where an element's atoms differ by 0.05 e or more.", "A Bader charge is not an oxidation state: in a salt it's usually smaller, and in an alloy it also counts how the atoms share the space.", "Our own script averages the atoms' charges, and gives any maximum of the density on a bond between two like atoms of a non-metal or metalloid to those atoms.", "The values leave out spin–orbit coupling.", "The remaining notes are on the crystal's structure and ground state.", "The gap in r²SCAN+rVV10 is typically 20 to 30% too narrow, by our tests."], "values": {"mean_charges_e": {"Sr": 1.5, "Hf": 2.16, "Se": -1.29}, "charges_of_unlike_sites_e": {"Se1": -1.26, "Se2": -1.32}, "mean_basin_volumes_Å3": {"Sr": 19.5, "Hf": 13.7, "Se": 35.5}}, "structure": {"cell": {"a": 7.635, "b": 12.355, "c": 4.138}, "sites": [["Sr", "4g", 0.0924, 0.3196, 0], ["Hf", "2b", 0, 0, 0.5], ["Se", "4g", 0.2235, 0.051, 0], ["Se", "4h", 0.1213, 0.8011, 0.5]], "relaxed_in": "r²SCAN+rVV10", "starting_structure": "a calculated one from the Alexandria database"}, "ground_state": {"method": "r²SCAN+rVV10", "program": "our DFT code", "energy_above_hull_meV_per_atom": 39, "magnetic_order": "none"}, "run_times": {"this_property": ["Our DFT code, r²SCAN+rVV10 single point with Bader charges (14 atoms, 135 k-points): 15 s on 16 vCPUs (AMD EPYC)."]}}